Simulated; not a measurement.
{"formula": "TiSe2", "space_group": "P-3m1", "property": "the optical frequencies, with the atoms that move in each", "method": {"name": "lattice dynamics at Γ, starting from the crystal as relaxed in rev-vdW-DF2", "program": "VASP 6.6.1", "run_in": "rev-vdW-DF2", "as_run": ["VASP calculated the vibrations at Γ from displacements in rev-vdW-DF2, for the relaxed crystal."], "in_general": "The harmonic frequencies at the zone centre of the primitive cell are calculated in the ground state's own method and magnetic order, for a metal or an insulator. They leave out the longitudinal shift, anharmonicity and the rest of the zone, so they can't show that a crystal is stable. Against 15 or more crystals' measurements, r²SCAN's and HSE06's highest frequency was typically 2 or 3% off, more if soft. Our DFT code gives the force constants, or VASP the forces on displaced atoms, from which our own scripts take them. The scripts impose the crystal's symmetry and the acoustic sum rule, and find the modes."}, "notes": ["VASP calculated the vibrations at Γ from displacements in rev-vdW-DF2, for the relaxed crystal."], "values": {"lowest_optical_vibration_at_Γ_in_cm⁻¹": 138, "highest_vibration_at_Γ_without_the_longitudinal_shift_in_cm⁻¹": 295}, "structure": {"cell": {"a": 3.519, "c": 6}, "sites": [["Ti", "1a", 0, 0, 0], ["Se", "2d", "1/3", "2/3", 0.258]], "relaxed_in": "rev-vdW-DF2", "starting_structure": "a measured one from the Crystallography Open Database"}, "notes_on_the_results": {"notes": ["Optical vibrations at Γ in cm⁻¹, each with the element that has the largest share of its kinetic energy: 138 (×2, 100% Se), 147 (×2, 77% Ti), 198 (100% Se), 295 (77% Ti).", "Each element's frequency in cm⁻¹, if one of its atoms moved in every primitive cell, all in step, with the other atoms held, as a root mean square over sites and directions: Ti 183 and Se 134. That leaves out the forces between an atom and its own copies, the nearest 3.5 Å away, so an atom that moved alone could be far faster. The root mean square of all the frequencies at Γ, with the three acoustic ones as zero, is 152 cm⁻¹."]}, "run_times": {"this_calculation": ["VASP, rev-vdW-DF2 forces in one displaced cell for Γ phonons, 3 runs (3 atoms, 3,600 k-points): 3.2 to 4.2 min each on 16 vCPUs, summing to 11 min."]}}